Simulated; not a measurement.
{"formula": "CuMg4O5", "space_group": "C2/m", "property": "lattice thermal conductivity", "of": {"temperature_K": 600}, "method": {"name": "the phonons' Boltzmann equation with three-phonon, four-phonon and isotope scattering but none by spins, and wave-like tunnelling between branches, on forces from r²SCAN", "program": "The DFT code, phono3py 4.13 and FourPhonon 1.3, with our own scripts for the force constants", "known_error": "In our test of r²SCAN near 300 K on 44 crystals that are bonded in three dimensions, it lay typically 13% above single crystals' measured values and 50% above polycrystals', and one in ten was off by a factor of 2. None of those was a metal or a magnet, or held hydrogen."}, "notes": ["The crystal is taken as perfectly ordered, and any mixing of its elements on one kind of site, as in a solid solution, would usually lower the conductivity, and greatly if their masses differ widely.", "The conductivity is a mean over directions, for the perfect lattice as it is at 0 K, whether or not that survives to this temperature.", "The force constants were fitted to the forces in 36 randomly displaced supercells, with Born charges found by perturbation theory with PBEsol+U, on the crystal as relaxed in that, with a U of 7 eV on Cu.", "The strongest bonds set the cubic forces' share, which says little of a loosely held atom.", "The carriers' medians are weighted by the heat that each mode carries, and that of the free path needn't be the product of the other two. These medians follow whichever modes still carry the heat, so more scattering can raise them.", "Branches are counted from the lowest at each wavevector.", "The phonons' mesh has 990 wavevectors, and a listed mode's share of the heat is that of all its equivalent wavevectors together. The modes nearest Γ also stand for the longer waves that the mesh misses, so their shares, and those of the lowest frequencies, depend on the mesh. The four-phonon rates are sampled at random, so the lifetime and share of a mode that is scattered mostly that way can be far off.", "Tunnelling between branches is in the conductivity, and is left out of the shares of the heat and of the medians.", "The grains' walls are taken to scatter every phonon. The values by axis within one grain have the bulk crystal's tunnelling.", "An element's sites are numbered in the order in which the structure lists them.", "The heat capacity and the diffusivity too are the vibrations' alone.", "Wavevectors q are in the reciprocal axes of the conventional cell.", "The remaining notes are on the crystal's structure and ground state.", "r²SCAN can choose the wrong magnetic order, or give one to a crystal that really has none."], "caution": "The crystal's structure or ground state is in some doubt; see the notes after the results.", "values": {"conductivity_W_per_m_K": 8.0, "conductivity_by_axis_W_per_m_K": {"a": 7.1, "b": 8.5, "c": 8.8}, "principal_conductivities_W_per_m_K": [6.0, 8.5, 9.5], "isotopically_pure_conductivity_W_per_m_K": 8.0, "conductivity_in_100_nm_grains_W_per_m_K": 5.3, "conductivity_by_axis_within_one_100_nm_grain_W_per_m_K": {"a": 4.2, "b": 5.8, "c": 6.1}, "frequency_below_which_heat_is_carried_in_100_nm_grains_cm-1": {"50%": 159, "90%": 421}, "percent_of_heat_by_the_lowest_three_branches_in_100_nm_grains": 53, "lattice_thermal_diffusivity_mm2_per_s": 1.9, "isochoric_heat_capacity_MJ_per_m3_K": 4.1, "heat_carriers": {"median_free_path_nm": 29, "median_speed_km_per_s": 5.1, "median_lifetime_ps": 5.5, "percent_of_heat_capacity_that_carries_half_the_heat": 0.25}, "frequency_below_which_heat_is_carried_cm-1": {"50%": 89, "90%": 359}, "percent_of_heat_by_frequency_cm-1": {"0 to 50": 28, "50 to 100": 28, "100 to 150": 12, "150 to 200": 8, "200 to 250": 4, "250 to 300": 5, "300 to 350": 5, "350 to 400": 3, "400 to 450": 3, "over 450": 4}, "percent_of_heat_by_branch": {"1": 13, "2": 45, "3": 12, "4": 4, "5": 3, "6": 2, "7 to 30": 21}, "modes_that_carry_the_most_heat": [{"branch": 2, "at": "q = (1/3, 0, 0)", "equivalent_wavevectors": 2, "frequency_cm-1": 41, "speed_km_per_s": 5.6, "lifetime_ps": 110, "percent_of_heat": 8.3}, {"branch": 2, "at": "q = (0, 1/11, 0)", "equivalent_wavevectors": 2, "frequency_cm-1": 43, "speed_km_per_s": 5.8, "lifetime_ps": 93, "percent_of_heat": 7.4}, {"branch": 2, "at": "q = (0, 0, 1/15)", "equivalent_wavevectors": 2, "frequency_cm-1": 41, "speed_km_per_s": 5.5, "lifetime_ps": 100, "percent_of_heat": 7.3}, {"branch": 2, "at": "q = (1/3, 0, −1/15)", "equivalent_wavevectors": 2, "frequency_cm-1": 58, "speed_km_per_s": 5.8, "lifetime_ps": 53, "percent_of_heat": 3.9}, {"branch": 1, "at": "q = (0, 1/11, 0)", "equivalent_wavevectors": 2, "frequency_cm-1": 38, "speed_km_per_s": 5.1, "lifetime_ps": 60, "percent_of_heat": 3.7}, {"branch": 3, "at": "q = (1/3, 1/11, 0)", "equivalent_wavevectors": 4, "frequency_cm-1": 93, "speed_km_per_s": 8.7, "lifetime_ps": 6.3, "percent_of_heat": 1.9}, {"branch": 2, "at": "q = (1/3, 1/11, 1/15)", "equivalent_wavevectors": 4, "frequency_cm-1": 73, "speed_km_per_s": 5.3, "lifetime_ps": 14, "percent_of_heat": 1.4}, {"branch": 3, "at": "q = (0, 1/11, 1/15)", "equivalent_wavevectors": 4, "frequency_cm-1": 89, "speed_km_per_s": 7.9, "lifetime_ps": 5.5, "percent_of_heat": 1.4}], "heat_capacity_weighted_anharmonic_linewidth_percent_of_frequency": 3.5, "that_linewidth_without_four_phonon_scattering_percent": 2.3, "cubic_forces_at_classical_thermal_displacements_percent_of_harmonic": 20, "four_phonon_percent_of_heat_carrying_phonons_scattering": 16, "tunnelling_percent_of_conductivity": 12}, "structure": {"cell": {"a": 15.136, "b": 4.151, "c": 3.013, "beta": 97.67}, "sites": [["Cu", "2a", 0, 0, 0], ["Mg", "4i", 0.2007, 0, 0.2177], ["Mg", "4i", 0.3995, 0, 0.3806], ["O", "2b", 0, 0.5, 0], ["O", "4i", 0.1038, 0, 0.6681], ["O", "4i", 0.2999, 0, 0.7848]], "relaxed_in": "r²SCAN", "starting_structure": "a calculated one from the Alexandria database"}, "ground_state": {"method": "r²SCAN", "program": "dft", "energy_above_hull_meV_per_atom": 37, "magnetic_order": "antiferromagnetic"}, "notes_on_the_results": {"notes": ["The direction of the lowest principal value lies 27° from the normal to b and c.", "The forces are those of the antiferromagnetic state that was calculated, at 0 K. Its spins then have less symmetry than the crystal, so the fit averages the force constants over their domains, and misses the harmonic forces by 0.8%. Heat that the spins carry is left out, and so is their scattering of phonons. That scattering would lower the lattice's part, above all where the spins are disordered. In our test at 300 K, MnF₂, MnO and MnTe, and NiO and Fe₂O₃ with a U, came out at 0.7 to 1.4 times their measured conductivities, but Cr₂O₃ at 3.4 times.", "The conductivity would be 23% higher without four-phonon scattering, and 1% lower in the relaxation-time approximation.", "Our own correction for the longest sound waves, which phono3py's mesh samples poorly, gives 16% of the conductivity.", "Tunnelling isn't calculated again for the mean values without four-phonon scattering, with one isotope of each element and in grains, but is held at 0.97 W/(m K).", "By the fitted force constants, the lowest optical mode at Γ is 145 cm⁻¹, moving the atoms mostly along c, with 67% of its kinetic energy on Cu, 20% on Mg (16% on Mg1) and 13% on O; and the lowest mode of the waves that double the cell, at the zone-boundary point q = (1, 0, 0), is 89 cm⁻¹, moving the atoms mostly along c, with 65% of its kinetic energy on Cu, 18% on O and 16% on Mg (14% on Mg2).", "A separate calculation of its harmonic spectrum, by frozen waves, found no imaginary mode at its own wavevectors.", "The remaining notes are on the crystal's structure and ground state.", "The crystal's relaxation began in space group Immm with 10 atoms in the primitive cell, and didn't keep that symmetry.", "Against the structure on which the magnetic orders were first compared, the lowest one's relaxation strains the crystal by up to 4.4% and shifts atoms by up to 0.19 Å.", "Without a U, the gap in r²SCAN of a compound with moments on an open d shell can be several times too narrow."]}, "run_times": {"this_property": ["Drawing of randomly displaced supercells: 4 s on 4 vCPUs (AMD EPYC).", "r²SCAN single point, 40 runs (spin-polarised): from 38 s (120 atoms, 4 k-points) to 4.7 min (200 atoms, 12 k-points) on 16 vCPUs (AMD EPYC), summing to 77 min.", "PBEsol+U single point, 3 runs (40 atoms, spin-polarised): from 14 s (36 k-points) to 37 s (120 k-points) on 16 vCPUs (AMD EPYC), summing to 65 s.", "PBEsol+U search for the lowest filling of the orbitals (40 atoms, 8 k-points, spin-polarised, light settings): 35 s on 4 vCPUs (AMD EPYC).", "PBEsol+U relaxation (40 atoms, 36 k-points, spin-polarised, 6 steps): 33 s on 16 vCPUs (AMD EPYC).", "PBEsol+U single point with band energies, 3 runs (40 atoms, 120 k-points, spin-polarised): from 43 s (bands at 15 k-points) to 88 s (bands at 84 k-points) on 16 vCPUs (AMD EPYC), summing to 3.3 min.", "PBEsol+U DFPT permittivity and Born charges with their ground state (40 atoms, 48 k-points, 4×4×4 k-mesh for the field's response in a reduced basis, spin-polarised): 16 min on 16 vCPUs (AMD EPYC).", "phono3py and FourPhonon, phonon Boltzmann transport with three-phonon scattering and randomly sampled four-phonon processes, after a fit of force constants to given forces (10 atoms, 990 three-phonon q-points): 6.0 min on 16 vCPUs (Intel Xeon).", "Together these used 28 vCPU-hours."]}}